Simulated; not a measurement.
{"formula": "C5H8Cl3GaN2", "space_group": "C2/c", "property": "electric field gradients and quadrupole couplings", "method": {"name": "r²SCAN+rVV10", "program": "dft", "known_error": "In our tests on 74 crystals, 83 quadrupole couplings of various elements lay typically 10% from the measured ones, and within 25% four times in five, though small ones can be far off."}, "notes": ["The gradients are for atoms at rest. Vzz is the tensor's principal value of largest size. A coupling is the size of eQVzz/h, for the isotope's tabulated quadrupole moment Q (Stone, IAEA, INDC(NDS)-0833, 2021). A site's number counts its element's sites in the structure's order.", "Our tests had no ²H, and no ¹⁴N in a molecule. Where water or a CH₃, NH₃ or NH₄ group turns, a measured coupling is an average, and can be far smaller.", "The remaining notes are on the crystal's structure and ground state.", "In a crystal of molecules, the gap in r²SCAN+rVV10 was typically 35 to 45% narrower than by G₀W₀ in our tests."], "structure": {"cell": {"a": 14.302, "b": 10.049, "c": 14.062, "beta": 110.43}, "sites": [["N", "8f", 0.1242, 0.161, 0.074], ["N", "8f", 0.2268, 0.3909, 0.9164], ["H", "8f", 0.0259, 0.2101, 0.4718], ["H", "8f", 0.024, 0.1397, 0.152], ["H", "8f", 0.0529, 0.3064, 0.131], ["H", "8f", 0.046, 0.0909, 0.923], ["H", "8f", 0.0838, 0.3136, 0.8428], ["H", "8f", 0.0964, 0.4233, 0.9457], ["H", "8f", 0.0957, 0.4885, 0.8282], ["H", "8f", 0.2386, 0.0214, 0.9363], ["Ga", "8f", 0.2203, 0.2781, 0.7207], ["C", "8f", 0.0385, 0.2072, 0.0982], ["C", "8f", 0.1167, 0.1013, 0.9839], ["C", "8f", 0.1186, 0.4049, 0.8804], ["C", "8f", 0.2109, 0.0686, 0.9899], ["C", "8f", 0.2203, 0.1645, 0.1362], ["Cl", "8f", 0.1195, 0.4348, 0.6313], ["Cl", "8f", 0.1255, 0.1038, 0.7169], ["Cl", "8f", 0.1728, 0.2634, 0.3531]], "relaxed_in": "r²SCAN+rVV10", "starting_structure": "a measured one from the Crystallography Open Database"}, "values": {"sites": {"N1": {"Vzz_1e21_V_per_m2": -4.21, "asymmetry": 0.04, "isotope": "14N", "quadrupole_coupling_size_MHz": 2.08, "highest_NQR_line_MHz": 1.58}, "N2": {"Vzz_1e21_V_per_m2": -4.02, "asymmetry": 0.04, "isotope": "14N", "quadrupole_coupling_size_MHz": 1.98, "highest_NQR_line_MHz": 1.51}, "H1": {"Vzz_1e21_V_per_m2": 2.75, "asymmetry": 0.1, "isotope": "2H", "quadrupole_coupling_size_MHz": 0.19, "highest_NQR_line_MHz": 0.147}, "H2": {"Vzz_1e21_V_per_m2": 2.75, "asymmetry": 0.07, "isotope": "2H", "quadrupole_coupling_size_MHz": 0.19, "highest_NQR_line_MHz": 0.146}, "H3": {"Vzz_1e21_V_per_m2": 2.74, "asymmetry": 0.09, "isotope": "2H", "quadrupole_coupling_size_MHz": 0.189, "highest_NQR_line_MHz": 0.146}, "H4": {"Vzz_1e21_V_per_m2": 2.85, "asymmetry": 0.1, "isotope": "2H", "quadrupole_coupling_size_MHz": 0.197, "highest_NQR_line_MHz": 0.152}, "H5": {"Vzz_1e21_V_per_m2": 2.73, "asymmetry": 0.08, "isotope": "2H", "quadrupole_coupling_size_MHz": 0.188, "highest_NQR_line_MHz": 0.145}, "H6": {"Vzz_1e21_V_per_m2": 2.77, "asymmetry": 0.09, "isotope": "2H", "quadrupole_coupling_size_MHz": 0.191, "highest_NQR_line_MHz": 0.148}, "H7": {"Vzz_1e21_V_per_m2": 2.73, "asymmetry": 0.08, "isotope": "2H", "quadrupole_coupling_size_MHz": 0.189, "highest_NQR_line_MHz": 0.145}, "H8": {"Vzz_1e21_V_per_m2": 2.87, "asymmetry": 0.1, "isotope": "2H", "quadrupole_coupling_size_MHz": 0.198, "highest_NQR_line_MHz": 0.153}, "Ga": {"Vzz_1e21_V_per_m2": -7.77, "asymmetry": 0.27, "isotope": "69Ga", "quadrupole_coupling_size_MHz": 32.1, "highest_NQR_line_MHz": 16.2}, "C1": {"Vzz_1e21_V_per_m2": 4.01, "asymmetry": 0.04}, "C2": {"Vzz_1e21_V_per_m2": -2.53, "asymmetry": 0.43}, "C3": {"Vzz_1e21_V_per_m2": 4.03, "asymmetry": 0.05}, "C4": {"Vzz_1e21_V_per_m2": -2.68, "asymmetry": 0.25}, "C5": {"Vzz_1e21_V_per_m2": -2.55, "asymmetry": 0.18}, "Cl1": {"Vzz_1e21_V_per_m2": 16.1, "asymmetry": 0.02, "Vzz_axis": "towards a neighbouring Ga", "isotope": "35Cl", "quadrupole_coupling_size_MHz": 31.9, "highest_NQR_line_MHz": 15.9}, "Cl2": {"Vzz_1e21_V_per_m2": 15.8, "asymmetry": 0.01, "Vzz_axis": "towards a neighbouring Ga", "isotope": "35Cl", "quadrupole_coupling_size_MHz": 31.2, "highest_NQR_line_MHz": 15.6}, "Cl3": {"Vzz_1e21_V_per_m2": 17.5, "asymmetry": 0.06, "Vzz_axis": "towards a neighbouring Ga", "isotope": "35Cl", "quadrupole_coupling_size_MHz": 34.7, "highest_NQR_line_MHz": 17.3}}}, "ground_state": {"method": "r²SCAN+rVV10", "program": "dft", "energy_above_hull_meV_per_atom": 182, "magnetic_order": "none"}, "notes_on_the_results": {"notes": ["By Löwdin's projections, Cl1's p orbital along the axis of Vzz holds 1.65 electrons, and the two across it 1.92 each on average; Cl2's p orbital along the axis of Vzz holds 1.65 electrons, and the two across it 1.92 each on average; Cl3's p orbital along the axis of Vzz holds 1.63 electrons, and the two across it 1.92 each on average. These counts move charge from anions to cations, so they compare only between sites with like neighbours, and to about 0.03 electron. In our tests such counts followed large changes of a gradient, but not always those of about 10%."]}, "run_times": {"this_property": ["r²SCAN+rVV10 single point with electric field gradients (76 atoms, 48 k-points): 40 s on 16 vCPUs (Intel Xeon).", "r²SCAN+rVV10 single point (76 atoms, 48 k-points): 44 s on 16 vCPUs (Intel Xeon).", "Together these used 22 vCPU-minutes."]}}